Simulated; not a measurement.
{"formula": "Zr4Rh3Pd", "space_group": "Pm", "property": "relaxed structure and formation energy", "method": {"name": "r²SCAN", "program": "dft", "known_error": "On alloys and other crystals with few anions or none in our tests, it missed measured formation enthalpies by 0.05 eV per atom and volumes by 1.5% on average. Its competing phases and elements may have used one too. Put on one zero, their energies agreed within 0.13 meV per atom in nine of ten, but about one magnetic run in fifty ended in another state."}, "notes": ["A learned potential took the relaxation's first steps, and DFT finished it. No distortion of lower symmetry was looked for, except any that an order of spins or orbitals brings, so the crystal may be unstable against one.", "The hull is built from a list of measured and predicted phases of these elements, in the same method. Most of those were relaxed by a learned potential and then loosely by DFT, which in a few left the potential's cell as it was.", "In our tests the cohesive energies of 22 transition metals missed by 0.4 eV per atom on average, and a compound carries its elements' errors in proportion.", "The states at the Fermi level are averaged over about 0.1 eV.", "A label such as Zr1 counts that element's sites, in the structure's order.", "The formation energy is relative to ω-Zr (lower in r²SCAN than its usual form), fcc Rh and fcc Pd (ferromagnetic in r²SCAN, unlike the real metal; the moments lower that metal by about 10 meV per Pd atom).", "Our list of phases has no other structure of this formula, so none was compared."], "structure": {"cell": {"a": 5.339, "b": 4.438, "c": 6.183, "beta": 90.21}, "sites": [["Zr", "1a", 0, 0, 0], ["Zr", "1a", 0.22, 0, 0.5126], ["Zr", "1b", 0.5014, 0.5, 0.1531], ["Zr", "1b", 0.714, 0.5, 0.6571], ["Rh", "1a", 0.5296, 0, 0.8819], ["Rh", "1a", 0.6901, 0, 0.3753], ["Rh", "1b", 0.1926, 0.5, 0.785], ["Pd", "1b", 0.0172, 0.5, 0.286]], "relaxed_in": "r²SCAN", "before_relaxation": {"source": "a guess, made by putting other elements into another crystal's structure, and relaxing or resizing it with learned potentials", "space_group": "Pm", "cell": {"a": 5.312, "b": 4.447, "c": 6.222, "beta": 90.04}, "sites": [["Zr", "1a", 0, 0, 0], ["Zr", "1a", 0.2229, 0, 0.5109], ["Zr", "1b", 0.5052, 0.5, 0.1449], ["Zr", "1b", 0.7124, 0.5, 0.6493], ["Rh", "1a", 0.5287, 0, 0.8759], ["Rh", "1a", 0.6912, 0, 0.3698], ["Rh", "1b", 0.1913, 0.5, 0.7843], ["Pd", "1b", 0.0195, 0.5, 0.2843]]}}, "values": {"formation_energy_eV_per_atom": -0.823, "energy_above_hull_meV_per_atom": 1, "cohesive_energy_eV_per_atom": 6.22, "band_gap_eV": 0.0, "states_at_fermi_level_per_eV_per_atom": 0.81, "unenhanced_sommerfeld_coefficient_mJ_per_K2_per_mol_of_atoms": 1.92, "density_g_per_cm3": 8.84, "volume_Å3_per_atom": 18.31, "magnetic_order": "none", "dimensions_of_bonding": 3, "is_polar": true, "nearest_neighbours_Å": {"Zr–Rh": 2.61, "Zr–Pd": 2.72}, "neighbours": {"Zr1 and Zr2": "5 Rh at 2.61 to 2.95 Å, 2 Pd at 2.84 Å and 8 Zr at 3.24 to 3.61 Å", "Zr3": "2 Pd at 2.72 and 2.87 Å, 5 Rh (2 at 2.79, 2 at 2.80 and 1 at 2.81 Å) and 8 Zr at 3.27 to 3.60 Å", "Zr4": "6 Rh at 2.67 to 2.90 Å, 1 Pd at 2.81 Å and 8 Zr at 3.27 to 3.61 Å", "Rh1": "7 Zr at 2.61 to 2.92 Å and 4 Rh (2 at 2.92, 1 at 3.17 and 1 at 3.25 Å)", "Rh2": "7 Zr at 2.65 to 2.95 Å, 2 Pd at 2.88 Å and 2 Rh at 3.17 and 3.25 Å", "Rh3": "7 Zr at 2.67 to 2.90 Å, 2 Rh at 2.92 Å and 2 Pd at 3.22 and 3.24 Å", "Pd": "7 Zr at 2.72 to 2.87 Å and 4 Rh (2 at 2.88, 1 at 3.22 and 1 at 3.24 Å)"}, "lowest_mixture_of_other_formulas": [{"formula": "ZrRh", "space_group": "Pnma", "share_of_atoms": 0.5, "formation_energy_eV_per_atom": -0.871, "structure_is_from": "the Materials Project"}, {"formula": "Zr2RhPd", "space_group": "Pmc2_1", "share_of_atoms": 0.5, "formation_energy_eV_per_atom": -0.777, "structure_is_by_analogy": true}], "energy_above_that_mixture_meV_per_atom": 1}, "notes_on_the_results": {"notes": ["The relaxed crystal is itself among the listed phases, one built by analogy with a form of Rh₃PdGe₄.", "No lower state came from starting with parallel or opposed spins."]}, "run_times": {"relaxation_and_ground_state": ["The learned potential PET-MAD, first guess at the structure, which DFT may not use (8 atoms): 14 s on 4 vCPUs (Intel Xeon).", "r²SCAN single point, 12 runs (8 atoms): from 18 s (224 k-points, light settings) to 47 s (224 k-points, spin-polarised, light settings) on 4 vCPUs (AMD EPYC), summing to 7.7 min.", "r²SCAN single point (8 atoms, 576 k-points): 17 s on 16 vCPUs (AMD EPYC).", "r²SCAN relaxation (8 atoms, 240 k-points, 7 steps): 18 s on 16 vCPUs (AMD EPYC).", "r²SCAN single point with band energies (8 atoms, 300 k-points, bands at 420 k-points): 23 s on 16 vCPUs (AMD EPYC).", "Together these used 47 vCPU-minutes."]}}